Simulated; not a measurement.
{"formula": "BN", "space_group": "Fmm2", "property": "Seebeck coefficient against doping and temperature", "of": {"carriers": "electrons"}, "method": {"name": "Boltzmann equation at a constant relaxation time, on r²SCAN's bands with spin–orbit coupling and without rVV10", "program": "The DFT code and BoltzTraP2 26.3.1", "known_error": "In our only tests with gaps over 1 eV in r²SCAN, on three oxides and TiCoSb, whose gaps reach 2.2 eV, it fell short of all 14 measured coefficients, typically by a third."}, "notes": ["BoltzTraP2 interpolated the bands from 716 k-points that symmetry leaves distinct, and misses further points near the edges by about 1 meV.", "Each mass is that of one parabolic band with as many electrons and the same conductivity or Seebeck coefficient.", "The values without an axis are for grains of all orientations side by side.", "While one sign of carrier conducts, the coefficient depends on how the relaxation time changes with energy, and not on its length. The second set of values has scattering in proportion to the density of states, which in doped crystals missed measurements by more, nearly always falling short, and sometimes had the wrong sign.", "The highest power factor is sought among the dopings of 10¹⁷ to 10²¹ per cm³ that give the coefficient the carriers' own sign, and leave the Fermi level within 0.5 eV of the gap.", "Doping only moves the Fermi level in the static crystal's bands, which is crude at 10²¹ per cm³. Phonon drag and polarons are left out, and whether the crystal can be so doped or so heated isn't calculated.", "The remaining notes are on the crystal's structure and ground state.", "The gap in r²SCAN+rVV10 is typically 20 to 30% too narrow, by our tests."], "structure": {"cell": {"a": 2.502, "b": 6.586, "c": 4.327}, "sites": [["B", "4a", 0, 0, 0], ["N", "4a", 0, 0, 0.3335]], "relaxed_in": "r²SCAN+rVV10", "starting_structure": "a calculated one from the Materials Project"}, "values": {"net_doping_per_cm3": [1e+18, 1e+19, 1e+20, 1e+21], "seebeck_coefficient_microvolt_per_K": {"300 K": [-449, -255, -94, -24], "600 K": [-540, -344, -161, -48], "900 K": [-595, -397, -208, -72]}, "seebeck_coefficient_with_scattering_by_density_of_states_microvolt_per_K": {"300 K": [-399, -210, -64, -9], "600 K": [-491, -295, -119, -18], "900 K": [-543, -346, -160, -29]}, "seebeck_coefficient_by_axis_microvolt_per_K": {"a": {"300 K": [-446, -253, -90, -15], "600 K": [-534, -337, -153, -31], "900 K": [-584, -386, -196, -51]}, "b": {"300 K": [-449, -256, -94, -24], "600 K": [-541, -344, -162, -49], "900 K": [-596, -399, -209, -72]}, "c": {"300 K": [-449, -255, -94, -25], "600 K": [-540, -344, -161, -49], "900 K": [-596, -398, -209, -73]}}, "conductivity_over_relaxation_time_1e18_per_ohm_m_s": {"300 K": [0.06, 0.6, 5.9, 52], "600 K": [0.059, 0.59, 5.8, 52], "900 K": [0.057, 0.57, 5.7, 51]}, "conductivity_over_relaxation_time_by_axis_1e18_per_ohm_m_s": {"a": {"300 K": [0.012, 0.12, 1.2, 7.9], "600 K": [0.012, 0.12, 1.1, 7.6], "900 K": [0.011, 0.11, 1.1, 7.3]}, "b": {"300 K": [0.039, 0.38, 3.8, 35], "600 K": [0.038, 0.38, 3.8, 34], "900 K": [0.037, 0.37, 3.7, 34]}, "c": {"300 K": [0.13, 1.3, 13, 110], "600 K": [0.13, 1.3, 12, 110], "900 K": [0.12, 1.2, 12, 110]}}, "fermi_level_above_the_conduction_band_bottom_eV": {"300 K": [-0.07, 0.0, 0.1, 0.46], "600 K": [-0.19, -0.07, 0.08, 0.46], "900 K": [-0.34, -0.16, 0.05, 0.44]}, "conductivity_mass_in_electron_masses": {"300 K": [0.47, 0.47, 0.48, 0.54], "600 K": [0.48, 0.48, 0.49, 0.54], "900 K": [0.49, 0.49, 0.5, 0.55]}, "seebeck_mass_in_electron_masses": {"300 K": [0.71, 0.71, 0.72, 0.8], "600 K": [0.72, 0.72, 0.73, 0.81], "900 K": [0.73, 0.73, 0.74, 0.82]}, "highest_power_factor_over_relaxation_time_1e10_W_per_m_K2_s": {"300 K": 5.4, "600 K": 15, "900 K": 29}, "doping_at_that_power_factor_per_cm3": {"300 K": 5e+19, "600 K": 2e+20, "900 K": 3e+20}, "seebeck_coefficient_at_that_power_factor_microvolt_per_K": {"300 K": -130, "600 K": -128, "900 K": -126}, "gap_of_these_bands_eV": 3.94}, "ground_state": {"method": "r²SCAN+rVV10", "program": "dft", "energy_above_hull_meV_per_atom": 0, "magnetic_order": "none"}, "notes_on_the_results": {"notes": ["The bands have a gap of 3.94 eV, against a gap of 3.94 eV without spin–orbit coupling.", "Within 0.3 eV of their bottom, the conduction bands have minima at the zone-boundary point k = (0, 1, 1) (one valley). Here k is in the reciprocal axes of the conventional cell. Valleys with a barrier of under 15 meV between them count as one."]}, "run_times": {"this_property": ["r²SCAN single point, 2 runs (2 atoms): 2 s (480 k-points) and 3 s (1,920 k-points) on 4 vCPUs (Intel Xeon).", "r²SCAN single point with band energies, 2 runs (2 atoms, 480 k-points): 1 s (bands at 18 k-points) and 3 s (bands at 499 k-points) on 4 vCPUs (Intel Xeon).", "r²SCAN+SOC single point with band energies, 3 runs (2 atoms, 480 k-points): from 5 s (bands at 313 k-points) to 5 s (bands at 192 k-points) on 4 vCPUs (AMD EPYC), summing to 15 s.", "BoltzTraP2, band interpolation and Boltzmann transport (2 atoms, 4 bands, 716 irreducible k-points): 21 s on 4 vCPUs (AMD EPYC).", "BoltzTraP2, band interpolation and search for valleys (2 atoms, 4 bands, 716 irreducible k-points): 20 s on 4 vCPUs (AMD EPYC).", "Together these used 4.3 vCPU-minutes."]}}